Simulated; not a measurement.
{"formula": "CuAu2Ga2", "space_group": "Cmc2_1", "property": "relaxed structure and formation energy", "method": {"name": "r²SCAN", "program": "our DFT code", "known_error": "On alloys and other crystals with few anions or none in our tests, it missed measured formation enthalpies by 0.05 eV per atom and volumes by 1.5% on average. Its competing phases and elements may have used any of our builds. Put on one zero, their energies agreed within 0.13 meV per atom in nine of ten, but about one magnetic run in fifty ended in another state."}, "notes": ["A learned potential took the relaxation's first steps, and DFT finished it. No distortion of lower symmetry was looked for, except any that an order of spins or orbitals brings, so the crystal may be unstable against one.", "The values with spin–orbit coupling rest on a further run, with no atom moved. All the others leave it out. In our tests on six compounds, our DFT code and VASP differed by 0.01 eV per atom on average in the coupling's effect on the formation energy.", "The hull is built from a list of measured and predicted phases of these elements, in the same method. Most of those were relaxed by a learned potential and then loosely by DFT, which in a few left the potential's cell as it was.", "In our tests the cohesive energies of 22 transition metals missed by 0.4 eV per atom on average, and a compound carries its elements' errors in proportion.", "The states at the Fermi level are averaged over about 0.1 eV.", "A label such as Au1 counts that element's sites, in the structure's order.", "The formation energy is relative to fcc Cu, fcc Au and α-Ga.", "Our list of phases has no other structure of this formula, so none was compared."], "structure": {"cell": {"a": 4.228, "b": 13.877, "c": 5.473}, "sites": [["Cu", "4a", 0, 0.0395, 0], ["Au", "4a", 0, 0.1488, 0.4305], ["Au", "4a", 0, 0.3621, 0.3226], ["Ga", "4a", 0, 0.2283, 0.9806], ["Ga", "4a", 0, 0.449, 0.7883]], "relaxed_in": "r²SCAN", "before_relaxation": {"source": "a calculated one from the Alexandria database", "space_group": "Cmc2_1", "cell": {"a": 4.3, "b": 14.072, "c": 5.519}, "sites": [["Cu", "4a", 0, 0.0386, 0], ["Au", "4a", 0, 0.1498, 0.4312], ["Au", "4a", 0, 0.3639, 0.3189], ["Ga", "4a", 0, 0.2281, 0.9734], ["Ga", "4a", 0, 0.4474, 0.7858]]}}, "values": {"formation_energy_eV_per_atom": -0.13, "energy_above_hull_meV_per_atom": 49, "cohesive_energy_eV_per_atom": 3.41, "band_gap_eV": 0.0, "states_at_fermi_level_per_eV_per_atom": 0.24, "unenhanced_sommerfeld_coefficient_mJ_per_K2_per_mol_of_atoms": 0.55, "density_g_per_cm3": 12.35, "volume_Å3_per_atom": 16.06, "magnetic_order": "none", "formation_energy_with_spin_orbit_eV_per_atom": -0.145, "band_gap_with_spin_orbit_eV": 0.0, "states_at_fermi_level_with_spin_orbit_per_eV_per_atom": 0.24, "dimensions_of_bonding": 3, "is_polar": true, "nearest_neighbours_Å": {"Au–Ga": 2.61, "Cu–Ga": 2.62}, "neighbours": {"Cu": "5 Ga (1 at 2.62, 2 at 2.64 and 2 at 2.72 Å), 4 Au (1 at 2.64, 2 at 2.70 and 1 at 2.80 Å) and 2 Cu at 2.95 Å", "Au1": "6 Ga (5 at 2.63 to 2.73 and 1 at 3.21 Å), 2 Cu at 2.64 and 2.80 Å and 3 Au at 3.02 Å", "Au2": "6 Ga (5 at 2.61 to 2.82 and 1 at 3.16 Å), 2 Cu at 2.70 Å and 3 Au at 3.02 Å", "Ga1": "7 Au (6 at 2.61 to 2.73 and 1 at 3.21 Å), 1 Cu at 2.62 Å and 1 Ga at 3.24 Å", "Ga2": "5 Au (3 at 2.63, 1 at 2.82 and 1 at 3.16 Å), 4 Cu (2 at 2.64 and 2 at 2.72 Å) and 3 Ga (2 at 3.08 and 1 at 3.24 Å)"}, "lowest_mixture_of_other_formulas": [{"formula": "AuGa", "space_group": "Pnma", "share_of_atoms": 0.733, "formation_energy_eV_per_atom": -0.219, "structure_is_from": "the Materials Project"}, {"formula": "Cu3Au", "space_group": "Pm-3m", "share_of_atoms": 0.133, "formation_energy_eV_per_atom": -0.041, "structure_is_from": "the Materials Project"}, {"formula": "Cu3Ga", "space_group": "P6_3/mmc", "share_of_atoms": 0.133, "formation_energy_eV_per_atom": -0.105, "structure_is_from": "the Materials Project"}], "energy_above_that_mixture_meV_per_atom": 49}, "notes_on_the_results": {"notes": ["No lower state came from starting with parallel spins."]}, "run_times": {"relaxation_and_ground_state": ["The learned potential PET-MAD, first guess at the structure, which DFT may not use (10 atoms): 12 s on 4 vCPUs (AMD EPYC).", "Our DFT code, r²SCAN single point, 5 runs (10 atoms): from 13 s (200 k-points, light settings) to 45 s (576 k-points) on 4 vCPUs (AMD EPYC), summing to 2.2 min.", "Our DFT code, r²SCAN relaxation, 2 runs (10 atoms, 6 steps): 14 s (240 k-points) and 29 s (576 k-points) on 16 vCPUs (AMD EPYC).", "Our DFT code, r²SCAN single point with band energies (10 atoms, 270 k-points, bands at 235 k-points): 19 s on 16 vCPUs (AMD EPYC).", "Our DFT code, r²SCAN single point with density of states (10 atoms, 144 k-points, 1,152-point k-mesh for the density of states): 15 s on 16 vCPUs (AMD EPYC).", "Our DFT code, r²SCAN+SOC single point with density of states (10 atoms, 144 k-points, 1,152-point k-mesh for the density of states): 51 s on 16 vCPUs (AMD EPYC).", "Together these used 44 vCPU-minutes."]}}